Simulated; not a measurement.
{"property": "core-level binding energies and their shifts (XPS)", "surface": "bare NiAl(110)", "species": "WCl5 (tungsten pentachloride), adsorbed whole. Its W is bonded to 1 Ni of the surface; 4 of its Cl are each bonded to 1 Al of the surface.", "structure_from": "r²SCAN+rVV10 in our DFT code relaxed it, after a search with a learned potential. It's the lowest structure found in which the adsorbate stays whole, and its reactions, which may lead lower, weren't searched for. In that functional it lies at -2.80 eV from the clean slab and the free adsorbate.", "series": ["Core levels after adsorption of compounds of W on bare NiAl(110), changing the ligands", "Core levels after adsorption of the compounds MCl5 on bare NiAl(110), changing the central atom M", "Core levels after adsorption of WCl5 on bare silicides and aluminides, changing the compound"], "slab": "The slab was cut from the bulk crystal, with 4 atomic layers. The lowest 2 are held at the bulk's places. Here its cell has 32 Ni, 32 Al, W and 5 Cl in all, on 0.92 nm², which makes 1.08 of the added species per nm².", "definition": "A binding energy is the energy that takes one electron out of that atom's core shell, with the other electrons relaxed and the nuclei held, as in the main line of an X-ray photoelectron spectrum (XPS). It counts from the Fermi level. For a shift from a gas, the clean face's work function is added. A shift is this line less the other, so that a positive one is a higher binding energy. Its initial-state part is the change in the depth of the shell's Kohn–Sham level without a hole, and its final-state part is the rest, which is negative where the hole is better screened. Satellites, multiplets and vibrations are left out.", "method": "Plane-wave PAW DFT in VASP 6.6.1, in r²SCAN, RPBE and PBEsol, all on that one structure, with a cutoff of 450 eV, real-space projectors, Gaussian smearing of 0.15 eV, a Γ-centred 3×3 mesh, and the Coulomb kernel cut off across the vacuum. The PAW files are Ni, Al_GW, W_sv_GW and Cl_GW. Each energy is the difference of two self-consistent total energies, with and without the hole (ΔSCF). The hole is spherical and has no spin, and the rest of the core is frozen. The runs are spin-polarised, with a free moment. The electron goes to the Fermi level. Our own classical correction, for a charge and its mirror image with the calculated dipole, takes out the repulsion of the hole's periodic images. Where a run lost the species' moment, it was started again with a moment held at first and then freed, and the lower state is used, unless that start failed or strongly magnetised the slab. Charges are Bader's, from critic2, and count the hole's own. They're only a rough guide to a shift, since a hole makes its atom's basin swell, and the border between two atoms of one element moves easily. So a species' gain of Bader electrons overstates what the hole draws from the slab, most of all where its atom is bonded to the surface. A bond here is a distance within about 0.4 Å of the sum of two covalent radii.", "scale": "The calculation gives only differences, so each functional is made to match one measured line of each element, which no shift depends on: W 4f7/2 at 31.4 eV from the Fermi level in tungsten (as given by the X-Ray Data Booklet); Cl 2p3/2 at 207.39 eV in HCl gas (as given by Beach, 1985); Ni 2p3/2 at 852.8 eV from the Fermi level in NiAl (as given by Hsu et al., 1988); Al 2p3/2 at 72.7 eV from the Fermi level in aluminium (as given by Preobrajenski et al., 2021).", "known_errors": "Our lab check was on faces of metals, clean and with atoms or small molecules. r²SCAN missed 19 measured shifts of the substrate's own top atoms by 0.07 eV on average, or 20% of their mean size (RPBE by 0.06 eV and PBEsol by 0.06 eV), and by 0.1 at most, and had the right sign in 15 of the 15 of 0.2 eV or more. It missed 34 binding energies by 0.20 eV on average, or 0.05% (RPBE by 0.26 eV and PBEsol by 0.27 eV), and by 0.7 at most. In a change of those from one species or surface to another it missed by 0.29 eV, or 23% of the changes' mean size. That met our own marks. It had no case like this one, with such a species on this sort of substrate, so these values' errors may be larger. A transition metal's own line in a compound is less sure: r²SCAN missed 6 measured shifts of Ti, Cr, Fe and Co between gases by 0.45 eV on average, or 18% (HSE06 by 0.30 eV). The scale of W and Al is set in a metallic crystal, and carries over to other materials less well. On such scales r²SCAN's binding energies of gases were off from measurements by -0.1 to +0.1 eV for Sn, -1.2 to -0.3 eV for Ti, -1.1 to -0.3 eV for Cr, +0.3 to +0.4 eV for Fe and +0.2 to +0.9 eV for Co (at most 0.3%), and no other element was tested. A distance between such a line and another element's has that error too, and shifts between like compounds should be surer. On the molecules by which we chose the PAW files, r²SCAN's shifts differed on average from those of all-electron PySCF, whose whole core relaxes, by 0.07 eV for W (1%; 4 molecules; 0.03 eV in the final-state part alone), 0.09 eV for Cl (3%; 7 molecules; 0.03 eV in the final-state part alone), 0.08 eV for Ni (8%; 3 molecules; 0.23 eV in the final-state part alone) and 0.15 eV for Al (6%; 6 molecules; 0.09 eV in the final-state part alone). In tests on Al, Cu or Ru, a line moved by 0.02 eV on average and 0.07 at most with the holes twice as far apart, at the same coverage (6 holes, in PBEsol); by 0.01 eV on average and 0.02 at most with a finer k-mesh (6 holes, in PBEsol); by 0.04 eV on average and 0.14 at most with a cutoff of 600 eV and exact projectors (6 holes, in r²SCAN). At the top of a tall species the holes' distance moved one by 0.11 eV. No thicker slab of a metal was tested. No shift of a surface species from a free molecule was checked against measurements, and such a one also has the error of the face's vacuum level. The lines are for this coverage, and include the field of the species in the other cells. In three PBEsol tests outside metals, a quarter of the coverage moved a line by 0.14 to 0.37 eV, or 14 to 27% of the species' change to the vacuum level. A line also depends on its structure: bonds 0.02 Å shorter moved one molecule's Hf 4f by 0.22 eV.", "substrate": {"about": "Its own lines are of a hole in a supercell of 128 atoms of the bulk crystal, at the slab's calculated lattice. The scales' crystals have lattices of their own, so even a pure metal's line can differ a little from the one that sets its scale.", "binding_energy_eV": {"Ni 2p3/2": {"r²SCAN": 852.87, "RPBE": 852.87, "PBEsol": 852.87}, "Al 2p3/2": {"r²SCAN": 72.42, "RPBE": 72.48, "PBEsol": 72.46}}, "clean_face's_work_function_eV": {"r²SCAN": 4.83, "RPBE": 4.62, "PBEsol": 4.81}, "work_function_with_the_species_in_r²SCAN_eV": 5.7}, "lines": [{"line": "W 4f7/2", "atom": "W1", "which_is": "W in WCl5, bonded to 5 Cl, and to Ni of the surface", "atoms_like_it_with_itself": 1, "bond_lengths_ang": {"Cl": [2.35, 2.46, 2.46, 2.46, 2.46], "surface Ni": [2.43]}, "height_over_the_clean_face's_outermost_heavy_atom_ang": 2.2, "doubt": "The atom has a moment, so its measured line is split by the hole's spin, and this is only about the mean of those parts.", "binding_energy_eV": {"r²SCAN": 32.09, "RPBE": 32.15, "PBEsol": 32.15}, "shifts": [{"from": "free WF6's W bonded to 6 F", "eV": {"r²SCAN": -8.96, "RPBE": -8.42, "PBEsol": -8.22}, "initial-state_part_in_r²SCAN_eV": -4.52, "final-state_part_in_r²SCAN_eV": -4.44}], "in_r²SCAN": {"bader_charge_without_and_with_the_hole_e": [1.65, 1.31], "species'_gain_of_bader_electrons_with_the_hole": 1.1, "moment_without_and_with_the_hole_muB": [1.5, 1.88], "correction_for_the_hole's_images_already_included_eV": 0.0}}, {"line": "Cl 2p3/2", "atom": "Cl2", "which_is": "Cl in WCl5, bonded to W, and to Al of the surface", "atoms_like_it_with_itself": 4, "bond_lengths_ang": {"W": [2.46], "surface Al": [2.32]}, "height_over_the_clean_face's_outermost_heavy_atom_ang": 2.5, "binding_energy_eV": {"r²SCAN": 198.68, "RPBE": 198.78, "PBEsol": 198.84}, "shifts": [{"from": "free HCl's Cl bonded to H", "eV": {"r²SCAN": -3.89, "RPBE": -3.99, "PBEsol": -3.74}, "initial-state_part_in_r²SCAN_eV": 0.16, "final-state_part_in_r²SCAN_eV": -4.05}], "in_r²SCAN": {"bader_charge_without_and_with_the_hole_e": [-0.71, -0.09], "species'_gain_of_bader_electrons_with_the_hole": 0.62, "correction_for_the_hole's_images_already_included_eV": -0.01}}, {"line": "Cl 2p3/2", "atom": "Cl3", "which_is": "Cl in WCl5, bonded to W", "atoms_like_it_with_itself": 1, "bond_lengths_ang": {"W": [2.35]}, "height_over_the_clean_face's_outermost_heavy_atom_ang": 4.6, "doubt": "The hole draws much of an electron from the slab, although it lies over 4 Å above the surface. That state may be weak in a spectrum, whose main line would then lie higher.", "binding_energy_eV": {"r²SCAN": 197.21, "RPBE": 197.45, "PBEsol": 197.54}, "shifts": [{"from": "free HCl's Cl bonded to H", "eV": {"r²SCAN": -5.35, "RPBE": -5.32, "PBEsol": -5.04}, "initial-state_part_in_r²SCAN_eV": -1.24, "final-state_part_in_r²SCAN_eV": -4.11}], "in_r²SCAN": {"bader_charge_without_and_with_the_hole_e": [-0.51, 0.02], "species'_gain_of_bader_electrons_with_the_hole": 0.86, "correction_for_the_hole's_images_already_included_eV": -0.11}}, {"line": "Ni 2p3/2", "atom": "Ni4", "which_is": "surface Ni bonded to 6 Al and 4 Ni, and to W of the species", "atoms_like_it_with_itself": 1, "bond_lengths_ang": {"Al": [2.4, 2.4, 2.5, 2.5, 2.5, 2.5], "Ni": [2.75, 2.75, 2.92, 2.93], "species W": [2.43]}, "height_over_the_clean_face's_outermost_heavy_atom_ang": -0.2, "binding_energy_eV": {"r²SCAN": 853.16, "RPBE": 853.18, "PBEsol": 853.18}, "shifts": [{"from": "the substrate's own line", "eV": {"r²SCAN": 0.29, "RPBE": 0.31, "PBEsol": 0.31}, "initial-state_part_in_r²SCAN_eV": 0.43, "final-state_part_in_r²SCAN_eV": -0.14}], "in_r²SCAN": {"bader_charge_without_and_with_the_hole_e": [-2.06, -1.33], "moment_without_and_with_the_hole_muB": [0.11, 0.04], "correction_for_the_hole's_images_already_included_eV": 0.0}}, {"line": "Al 2p3/2", "atom": "Al5", "which_is": "surface Al bonded to 6 Ni and 2 Al, and to Cl of the species", "atoms_like_it_with_itself": 4, "bond_lengths_ang": {"Ni": [2.49, 2.5, 2.5, 2.55, 2.63, 2.64], "Al": [2.86, 2.9], "species Cl": [2.33]}, "height_over_the_clean_face's_outermost_heavy_atom_ang": 0.2, "binding_energy_eV": {"r²SCAN": 72.87, "RPBE": 72.92, "PBEsol": 72.9}, "shifts": [{"from": "the substrate's own line", "eV": {"r²SCAN": 0.44, "RPBE": 0.44, "PBEsol": 0.44}, "initial-state_part_in_r²SCAN_eV": 0.54, "final-state_part_in_r²SCAN_eV": -0.1}], "in_r²SCAN": {"bader_charge_without_and_with_the_hole_e": [1.77, 0.34], "correction_for_the_hole's_images_already_included_eV": 0.0}}], "agreement_of_the_functionals": {"shifts_whose_sign_they_agree_on": 5, "shifts_whose_sign_they_disagree_on": 0, "their_mean_span": "0.26 eV, or 7% of the shifts' mean size"}, "clean_face's_top_atoms'_binding_energies_in_r²SCAN_eV": ["Al bonded to 6 Ni and 4 Al, 0.0 Å deep: 72.25", "Ni bonded to 6 Al and 4 Ni, 0.2 Å deep: 852.50", "Al bonded to 8 Ni and 6 Al, 2.1 Å deep: 72.27", "Ni bonded to 8 Al and 6 Ni, 2.1 Å deep: 852.83"], "structure": {"about": "In Å, with z along the outward normal. The atoms with lines are numbered, and the rest of the species and the slab's nearest atoms follow.", "cell_ang": [[11.43, 0.0, 0.0], [-5.715, 8.082, 0.0], [0.0, 0.0, 21.0]], "atoms": ["W1 0.00 0.00 0.00", "Cl2 1.68 1.79 0.22", "Cl3 0.01 0.00 2.35", "Ni4 0.01 0.00 -2.43", "Al5 -1.42 2.02 -2.09", "Cl -1.67 -1.80 0.22", "Cl -1.70 1.76 0.21", "Cl 1.71 -1.76 0.21", "Al -1.42 -2.02 -2.08", "Al 1.44 2.02 -2.08", "Al 1.44 -2.02 -2.09", "Al -1.43 0.00 -4.35", "Al 1.45 0.00 -4.35", "Ni 0.01 4.03 -2.48", "Ni -2.85 4.04 -2.48", "Ni -2.91 0.00 -2.49", "Ni -2.82 2.02 -4.31", "Ni 0.01 2.01 -4.31", "Ni 0.01 -2.01 -4.31", "Al -4.32 2.03 -2.26", "Ni 2.93 0.00 -2.49", "Al -1.42 4.04 -4.36"]}, "run_times": ["the ground state of a slab in VASP, in PBEsol and then RPBE and then r²SCAN (70 atoms): 7,086 s on 16 vCPUs (AMD EPYC).", "the ground state of a slab in VASP, in r²SCAN and then RPBE and then PBEsol (70 atoms): 1,867 s on 16 vCPUs (AMD EPYC).", "a core hole of a slab in VASP, in PBEsol and then RPBE and then r²SCAN, 5 runs (70 atoms): 3,530 to 6,989 s each on 16 vCPUs (AMD EPYC, Intel Xeon)."]}